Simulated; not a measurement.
{"material": "amorphous Al₆₅Zr₂₄Si₁₁ oxide", "nominal_atomic_percent": {"Al": 24.3, "O": 62.62, "Si": 4.11, "Zr": 8.97}, "how_its_cells_were_made": "The learned potential PET-MAD-S 1.6 cooled 6 melts of about 99 atoms (starting temperature 3400 to 3900 K) at 74 to 87 K/ps, with its pressure corrected to DFT's, to 45% of their starting temperature, and then to 300 K in a few ps. VASP, in r²SCAN+rVV10 without spin, then relaxed each glass's atoms and volume at 0 K. Springs kept the hot anions from pairing. So fast a quench leaves more disorder than a real glass has, and the composition may really crystallise or unmix.", "cells": 6, "density": {"method": "The volume that VASP's r²SCAN+rVV10 gave after the learned potential's quench.", "known_error": "It was 4% from the measured density (root mean square) in 45 oxide glasses and dense films.", "g_per_cm3": 3.68}, "thermal_conductivity": {"method": "Calculated by the harmonic theory of Allen and Feldman, in r²SCAN+rVV10 without spin, by our plane-wave PAW DFT code. That relaxed each cell's atoms again at its volume, to 0.003 eV/Å, and found its force constants by perturbation theory, at 500 eV and Γ. They were interpolated to 4×4×4 wavevectors, with the long-ranged forces of the Born charges. A mode's diffusivity sums its couplings to the others by the heat flux, and we gave that sum's delta function a Gaussian's standard deviation of 1.4 to 1.5 meV, which is four spacings of the lower half of the modes. The modes have Bose–Einstein statistics, and the structure is frozen at every temperature. Anharmonicity, the long free paths of sound waves, any electrons' heat and a film's interfaces are left out.", "known_error": "It usually reads low, and it failed its check on films. For about 55 bulk oxide glasses at room temperature, it gave a median 0.8 of the measured value, and 0.65 to 1.1 for eight in ten. About a quarter of those were measured as diffusivities, which we multiplied by our own heat capacities. For 19 oxide and nitride films the median was 0.8 too, but that range was 0.5 to 1.6, and it predicted the changes between one laboratory's films no better than assuming none. In–Zn and In–Ga–Zn oxides read 0.45 to 0.75, and no oxide of Hf or Zr could be checked. Other temperatures are nearly unchecked, and the cold values can be much lower still, as Si₃N₄'s was at 100 K.", "numerical_tests": "In tests on three to fourteen oxide cells each, other k-points, a higher cutoff or HSE06 moved the value at 300 K by under 2%. Twice the atoms moved Al₂O₃'s by 2%, and SiO₂'s by −1 ± 8%. VASP's force constants, with our own sum, agreed within 3% in two cells.", "cautions": ["Some of these results are doubtful; see the notes after them."], "at_300_k_w_per_m_k": 1.13, "its_standard_error_over_the_cells": 0.02, "by_cell_at_300_k_w_per_m_k": {"1": 1.08, "2": 1.14, "3": 1.2, "4": 1.08, "5": 1.15, "6": 1.13}, "thermal_diffusivity_at_300_k_mm2_per_s": 0.48, "by_temperature_w_per_m_k": {"100 K": 0.476, "150 K": 0.717, "200 K": 0.899, "250 K": 1.03, "300 K": 1.13, "400 K": 1.26, "500 K": 1.33, "600 K": 1.37}, "notes_on_the_results": {"cautions": ["In cell 6, some interpolated modes away from Γ are imaginary, and are left out."]}}, "minimum_thermal_conductivity": {"method": "Cahill and Pohl's formula, for comparison, with the speeds of sound from Voigt's averages of VASP's r²SCAN+rVV10 elastic constants. For those a learned potential proposed how the ions follow a strain.", "known_error": "For about 75 oxides and nitrides, the value at 300 K was a median 1.0 times the measured one, and 0.7 to 1.6 for eight in ten. Such cells' Young's moduli average about a fifth under the measured ones, so the speeds are probably a tenth low.", "longitudinal_and_transverse_speeds_km_per_s": [6.92, 3.65], "at_300_k_w_per_m_k": 1.2, "at_high_temperature_w_per_m_k": 1.5}, "thermodynamics": {"method": "Our harmonic sums over the same r²SCAN+rVV10 modes of our DFT code, at constant volume.", "known_error": "They weren't checked against measurements. They leave out anharmonicity, expansion, the glass transition and the configurational entropy.", "heat_capacity_j_per_g_k": {"100 K": 0.208, "150 K": 0.348, "200 K": 0.468, "250 K": 0.564, "300 K": 0.64, "400 K": 0.744, "500 K": 0.808, "600 K": 0.848}, "vibrational_entropy_at_300_k_j_per_k_and_mole_of_atoms": 14.8, "zero_point_energy_mev_per_atom": 86.5}, "vibrations": {"method": "Our sums over the same harmonic r²SCAN+rVV10 modes and Allen–Feldman diffusivities of our DFT code, with the cells pooled. A participation ratio is 1 where all atoms share a mode's energy equally.", "known_error": "They weren't checked against measurements. In four cells of various glasses, VASP's wavenumbers agreed within about 5 cm⁻¹ (root mean square). So small a cell describes the lowest band poorly, and overstates a localised mode's participation ratio.", "columns": ["per cent of the modes", "their mean diffusivity in mm²/s", "per cent of the conductivity at 300 K", "their mean participation ratio at Γ", "per cent of the infrared intensity at Γ, by the Born charges of every cell"], "by_wavenumber_per_cm": {"0 to 100": [3.8, 0.995, 11.6, 0.27, 0.5], "100 to 200": [13.0, 0.613, 23.7, 0.38, 3.0], "200 to 300": [15.2, 0.512, 21.6, 0.47, 6.8], "300 to 400": [14.3, 0.46, 16.3, 0.47, 11.4], "400 to 500": [12.8, 0.416, 11.5, 0.45, 15.2], "500 to 600": [10.9, 0.353, 7.0, 0.39, 15.8], "600 to 700": [9.5, 0.285, 4.0, 0.33, 14.4], "700 to 800": [7.6, 0.241, 2.2, 0.23, 12.5], "800 to 900": [6.3, 0.231, 1.3, 0.18, 9.9], "900 to 1000": [4.0, 0.172, 0.5, 0.1, 5.5], "1000 to 1100": [2.1, 0.121, 0.1, 0.06, 4.2], "1100 to 1200": [0.4, 0.063, 0.0, 0.03, 1.0]}}, "dielectric_response": {"method": "Perturbation theory in r²SCAN+rVV10 by our DFT code, on a shifted 2×2×2 mesh, with the ions' part from the harmonic modes at Γ. One soft mode can dominate that part in a cell, so these are medians over every cell.", "known_error": "These weren't themselves checked against measurements. In 356 oxide cells both constants were a median 2% above those of a method in VASP, whose static constant erred by about 25% against measured oxides. That one was 1.6 to 1.8 times too high for five of nine films with much La or Zr, and only 0.4 to 0.6 of the four highest measured constants, those of Nb₂O₅, SrTa₂O₆, LaLuO₃ and a bismuth borate.", "electronic_dielectric_constant": 3.19, "static_dielectric_constant": 11.5, "mean_born_charges_e": {"Al": 2.86, "O": -2.0, "Si": 3.28, "Zr": 4.68}}, "run_times": ["r²SCAN+rVV10 relaxation, perturbation theory with a field and Allen–Feldman sums in our DFT code, 6 runs (99 atoms): 349 to 433 s each on 16 vCPUs (AMD EPYC)."]}